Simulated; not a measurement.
{"formula": "Fr2Cd2S3", "space_group": "C2/m", "property": "orbital make-up of the electronic states", "method": {"name": "r²SCAN+rVV10, with Löwdin's projections of the states", "program": "our DFT code", "known_error": "In our tests on 61 crystals, our DFT code and VASP agreed within 0.05 eV on a centre and 1 point on a share nine times in ten, but another choice of orbitals often changes a share by 10 to 60% of itself, and typically moves a centre by 0.1 eV, or by 0.3 for an early metal's d and 0.7 for a metal's p."}, "notes": ["Our DFT code projects the states on free atoms' orbitals, made orthogonal by Löwdin's method, and our own script averages over energy, so counts and shares are approximate.", "A shell's centre is the mean energy of the middle 80% of its filled states, over all its element's atoms, and its marks are the means around their 10% and 90% points. Its count includes its share of the bonds, so a formally empty shell has one too.", "In our tests against measurement (in arXiv:1505.05245 and arXiv:2007.11150), r²SCAN put the d states of Zn and Cd 1.6 to 3.2 eV too high.", "Energies are from the valence-band top, and states are counted down to −17 eV. A shell may have gaps between its marks, so its centre is a mean and needn't be a level. Weight in a distant band can pull a mark far out, and the centre too.", "The shares of the highest filled and the lowest empty state are means over any states that are degenerate with them. Those within 0.3 eV can differ, since a flatter band nearby can outweigh that state.", "The values leave out spin–orbit coupling.", "The remaining notes are on the crystal's structure and ground state.", "Nearly all the compounds of Fr from which the hull is built are copies of like elements' compounds, so a missing competing phase is likelier than usual.", "The gap in r²SCAN+rVV10 is typically 20 to 30% too narrow, by our tests."], "caution": "Some of these results are doubtful; see the notes after them.", "structure": {"cell": {"a": 14.15, "b": 4.277, "c": 8.884, "beta": 124.4}, "sites": [["Fr", "4i", 0.4307, 0, 0.6497], ["Cd", "4i", 0.1965, 0, 0.0753], ["S", "2a", 0, 0, 0], ["S", "4i", 0.1861, 0, 0.7662]], "relaxed_in": "r²SCAN+rVV10", "starting_structure": "a guess, made by putting other elements into another crystal's structure, with its cell estimated from like compounds, by learned potentials and a fit to DFT's volumes"}, "values": {"filled_shells": {"Cd 4d": {"electrons_per_atom": 10.0, "centre_eV": -7.94, "lower_mark_eV": -8.2, "upper_mark_eV": -7.4}, "S 3p": {"electrons_per_atom": 5.3, "centre_eV": -1.65, "lower_mark_eV": -4.4, "upper_mark_eV": -0.4}}, "shares_within_0.3_eV_of_the_valence_band_top_percent": {"S 3p": 94, "Cd 4d": 2, "the rest": 4}, "shares_within_0.3_eV_of_the_conduction_band_bottom_percent": {"S 3p": 14, "the rest": 86}, "shares_of_the_highest_filled_state_percent": {"S 3p": 95, "Cd 4d": 3, "the rest": 3}, "shares_of_the_lowest_empty_state_percent": {"S 3p": 9, "the rest": 91}}, "ground_state": {"method": "r²SCAN+rVV10", "program": "our DFT code", "energy_above_hull_meV_per_atom": 30, "magnetic_order": "none"}, "notes_on_the_results": {"notes": ["The rest of the states lies in shells that aren't named, such as most elements' outer s, or in no orbital, as between the atoms. At the conduction-band bottom it is so large that the named shells are a poor description. Most metals' empty p shells aren't projected on, so their neighbours' counts and shares take in part of that weight."]}, "run_times": {"this_property": ["Our DFT code, r²SCAN+rVV10 single point with density of states (7 atoms, 7×7×7 k-mesh, 15×15×15 k-mesh for the density of states): 34 s on 16 vCPUs (AMD EPYC)."]}}